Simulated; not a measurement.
{"formula": "WO2F2", "space_group": "Cc", "property": "electric field gradients and quadrupole couplings", "method": {"name": "r²SCAN+rVV10", "program": "dft", "known_error": "In our tests on 74 crystals, 83 quadrupole couplings of various elements lay typically 10% from the measured ones, and within 25% four times in five, though small ones can be far off."}, "notes": ["The gradients are for atoms at rest. Vzz is the tensor's principal value of largest size. A coupling is the size of eQVzz/h, for the isotope's tabulated quadrupole moment Q (Stone, IAEA, INDC(NDS)-0833, 2021). A site's number counts its element's sites in the structure's order.", "Spin–orbit coupling is left out, which can move the gradients at and beside W. In our tests it moved some heavy elements' by next to nothing, and Bi's in Bi₂Se₃ by over half.", "We haven't compared a gradient at W with measurement, so the known error doesn't cover it.", "The remaining notes are on the crystal's structure and ground state.", "The gap in r²SCAN+rVV10 is typically 20 to 30% too narrow, by our tests."], "caution": "Some of these results are doubtful; see the notes after them.", "values": {"sites": {"W": {"Vzz_1e21_V_per_m2": 11.4, "asymmetry": 0.18}, "O1": {"Vzz_1e21_V_per_m2": 2.96, "asymmetry": 0.83, "Vzz_axis": "along c (towards a neighbouring W)", "isotope": "17O", "quadrupole_coupling_size_MHz": 1.83, "highest_NQR_line_MHz": 0.498}, "O2": {"Vzz_1e21_V_per_m2": 2.18, "asymmetry": 0.88, "Vzz_axis": "towards a neighbouring W", "isotope": "17O", "quadrupole_coupling_size_MHz": 1.35, "highest_NQR_line_MHz": 0.364}, "F1": {"Vzz_1e21_V_per_m2": 8.63, "asymmetry": 0.03}, "F2": {"Vzz_1e21_V_per_m2": 8.64, "asymmetry": 0.05}}}, "structure": {"cell": {"a": 9.165, "b": 3.885, "c": 7.659, "beta": 114.66}, "sites": [["W", "4a", 0, 0.0606, 0], ["O", "4a", 0.0001, 0.0071, 0.2282], ["O", "4a", 0, 0.4917, 0.4801], ["F", "4a", 0.2183, 0.0084, 0.575], ["F", "4a", 0.2818, 0.4904, 0.857]], "relaxed_in": "r²SCAN+rVV10", "starting_structure": "a calculated one from the Open Quantum Materials Database"}, "ground_state": {"method": "r²SCAN+rVV10", "program": "dft", "energy_above_hull_meV_per_atom": 0, "magnetic_order": "none"}, "notes_on_the_results": {"notes": ["By Löwdin's projections, O1's p orbital along the axis of Vzz holds 1.56 electrons, and the two across it 1.62 each on average; O2's p orbital along the axis of Vzz holds 1.57 electrons, and the two across it 1.61 each on average. These counts move charge from anions to cations, so they compare only between sites with like neighbours, and to about 0.03 electron. In our tests an imbalance of under 0.2 electron followed the gradient poorly.", "Where the asymmetry is near 1, Vzz's sign and axis say little."]}, "run_times": {"this_property": ["r²SCAN+rVV10 single point with electric field gradients (10 atoms, 288 k-points): 27 s on 4 vCPUs (AMD EPYC).", "r²SCAN+rVV10 single point (10 atoms, 288 k-points): 31 s on 4 vCPUs (AMD EPYC).", "Together these used 3.9 vCPU-minutes."]}}